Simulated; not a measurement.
{"formula": "BaSrO2", "space_group": "R-3m", "property": "point defect", "of": {"defect": "O vacancy"}, "method": {"name": "DD-RSH-CAM supercell at one k-point, with the atoms held where r²SCAN left them after a search in PBEsol, and corrected for its size", "program": "VASP 6.6.1, with our DFT code for the band gap and the permittivities, and pydefect 0.10.1 for the correction", "known_error": "Seven anion vacancies' levels were 0.2 eV from measured ones on average."}, "notes": ["Charges from +2 to 0 were calculated, in a supercell of 48 atoms whose images lie 10.0 Å apart. There, at one mean-value k-point, away from Γ, VASP relaxed five defect structures with PBEsol, and then, with r²SCAN, the best at each charge that the defect held. A relaxation stops, often at its first step in the second functional, once it is predicted to gain under 4 meV more in the first or 8 meV in the second, and that gain is counted. One that runs out of steps may have up to 50 meV left. The size correction (after Kumagai and Oba) uses a static permittivity of 28 to 29 by axis.", "In our tests on nine oxides of Zn, Cd or main-group metals, DD-RSH-CAM's gap was always wider than the measured one, by 0.7 eV on average. So this gap may be too wide, and levels may lie nearer one edge or both than is given.", "The remaining notes are on the crystal's structure and ground state.", "The gap in r²SCAN is typically 20 to 30% too narrow, by our tests."], "caution": "Some of these results are doubtful; see the notes after them.", "structure": {"cell": {"a": 3.775, "c": 18.621}, "sites": [["Ba", "3a", 0, 0, 0], ["Sr", "3b", 0, 0, 0.5], ["O", "6c", 0, 0, 0.2448]], "relaxed_in": "r²SCAN", "starting_structure": "a calculated one from the Materials Project"}, "values": {"host_band_gap_eV": 5.38, "stable_charges": [2, 1, 0], "further_charges_may_be_stable": true, "transition_levels": [{"charges": "+2/+1", "above_valence_band_eV": 3.44, "below_conduction_band_eV": 1.94}, {"charges": "+1/0", "above_valence_band_eV": 4.88, "below_conduction_band_eV": 0.5}]}, "ground_state": {"method": "r²SCAN", "program": "our DFT code", "energy_above_hull_meV_per_atom": 23, "magnetic_order": "none"}, "notes_on_the_results": {"notes": ["VASP then ran DD-RSH-CAM on three of the defect's structures and on the perfect cell, with the atoms held. Those are the states that were stable in r²SCAN or might become so, and the hybrid hasn't tested any other charge. The valence-band top is the perfect cell's highest level, moved by r²SCAN's step from its k-point to the true top, and the gap of 5.4 eV is DD-RSH-CAM's by our DFT code. DD-RSH-CAM's share of exact exchange falls from 100% at short range to 27% at long range, which is the inverse of the crystal's electronic permittivity, and is half way between at 0.4 Å.", "As the Fermi level rises through the gap, the defect's charge goes from +2 to +1, then 0. (+2/+1) lies 3.44 eV above the valence-band top and 1.94 eV below the conduction-band bottom. (+1/0) lies 4.88 eV above the valence-band top and 0.50 eV below the conduction-band bottom. No negative state was found to be stable in the gap.", "Counting from the valence-band top, the study from r²SCAN's energies, in HSE06's gap of 4.0 eV, has (+2/+1) at 2.60 eV; (+1/0) not settled. That puts (+2/+1) 1.40 eV below HSE06's conduction-band bottom.", "At a charge of +2, its 3 nearest Sr (at first 2.62 Å away) move about 0.2 Å outwards, and its 3 nearest Ba (at first 2.73 Å away) move about 0.15 Å outwards. At a charge of +1, with one unpaired electron and 70% of the atoms' spin on three Ba and three Sr, its 3 nearest Sr (at first 2.62 Å away) move about 0.15 Å outwards, and its 3 nearest Ba (at first 2.73 Å away) move about 0.1 Å outwards. At a charge of 0, its 3 nearest Sr (at first 2.62 Å away) move about 0.1 Å outwards, and its 3 nearest Ba (at first 2.73 Å away) move about 0.1 Å outwards.", "No run was made at a negative charge, since the search stops where PBEsol shows no level of the defect's own for more electrons, so such a state isn't ruled out.", "The remaining notes are on the crystal's structure and ground state.", "Learned potentials relaxed some other structures of this formula and put them higher, and DFT didn't calculate them, so one may still be lower."]}, "run_times": {"this_property": ["Our DFT code, r²SCAN DFPT permittivity and Born charges with their ground state (4 atoms, 108 k-points, further k-points of its own for the field's response): 5 s on 4 vCPUs (AMD EPYC 9R45).", "Our DFT code, RPA@r²SCAN dielectric matrix at one q-point with its ground state (4 atoms, 4 k-points, 688 empty bands, 150 eV screening cutoff): 3 s on 4 vCPUs (AMD EPYC).", "Our DFT code, DD-RSH-CAM single point (4 atoms, 64 k-points): 10 s on 16 vCPUs (Intel Xeon).", "Our DFT code, r²SCAN single point (4 atoms, 108 k-points): 3 s on 4 vCPUs (Intel Xeon 6975P-C).", "Our DFT code, HSE06 single point (4 atoms, 64 k-points): 4 s on 16 vCPUs (AMD EPYC).", "Our DFT code, r²SCAN single point with band energies (4 atoms, 256 k-points, bands at 4 k-points): 4 s on 4 vCPUs (AMD EPYC 9R45).", "Our DFT code, r²SCAN DFPT Γ-point phonons, permittivity and Born charges with their ground state (4 atoms, 108 k-points, further k-points of its own for the field's response): 30 s on 4 vCPUs (Intel Xeon Platinum 8259CL).", "pydefect, finite-size charge corrections, 7 runs: 2 to 3 s each on 4 vCPUs (AMD EPYC), summing to 18 s.", "Its runs, timed or not, include those on the perfect crystal, and the semilocal search for the defect's structures."]}}